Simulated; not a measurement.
{"formula": "Sr2FeH6", "space_group": "Fm-3m", "property": "band gap", "method": {"name": "HSE06, without phonons or spin–orbit coupling, but for the values that name the coupling", "program": "dft", "known_error": "In our tests on eight compounds of Cr, Fe, Co or Ni without moments, HSE06's gap was always wider than the measured one, by 0.5 to 2.3 eV, about as much as it lay above plain r²SCAN's."}, "notes": ["If this gap lies between the filled and the empty d levels of Fe, HSE06 may overstate it, since in pyrite it sets such levels over 1 eV farther apart than GW does (Zhang and Jiang, 2021, Front. Chem. 9, 747972)."], "structure": {"cell": {"a": 7.403}, "sites": [["Sr", "8c", 0.25, 0.25, 0.25], ["Fe", "4a", 0, 0, 0], ["H", "24e", 0.218, 0, 0]], "relaxed_in": "r²SCAN", "starting_structure": "a calculated one from the Materials Project"}, "values": {"band_gap_eV": 3.73, "gap_type": "indirect", "valence_top_at": "Γ", "conduction_bottom_at": "X", "least_direct_gap_eV": 3.78, "least_direct_gap_at": "X", "band_gap_with_spin_orbit_eV": 3.7}, "ground_state": {"method": "r²SCAN", "program": "dft", "energy_above_hull_meV_per_atom": 0, "band_gap_eV": 1.86, "magnetic_order": "none"}, "notes_on_the_results": {"notes": ["The gap with spin–orbit coupling is HSE06's, less the 0.03 eV that the coupling takes from the gap in r²SCAN on this structure."]}, "run_times": {"this_property": ["HSE06 single point with band energies (9 atoms, 5×5×5 k-mesh, bands at 3 k-points): 10 s on 16 vCPUs (AMD EPYC).", "r²SCAN+SOC single point with band energies (9 atoms, 5×5×5 k-mesh, with a search for the band edges over many further k-points): 6 s on 16 vCPUs (AMD EPYC).", "Together these used 4.3 vCPU-minutes.", "Of these, the runs added for a study of the band edges with spin–orbit coupling (methods run: r²SCAN+SOC) used 96 vCPU-seconds.", "A calculation may also rest on runs that weren't added for it."]}}